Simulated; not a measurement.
{"formula": "YbPb", "space_group": "P4/mmm", "property": "relaxed structure and formation energy", "method": {"name": "r²SCAN", "program": "our DFT code", "known_error": "On alloys and other crystals with few anions or none in our tests, it missed measured formation enthalpies by 0.05 eV per atom and volumes by 1.5% on average."}, "notes": ["A learned potential took the relaxation's first steps, and DFT finished it. No distortion of lower symmetry was looked for, except any that an order of spins or orbitals brings, so the crystal may be unstable against one.", "The values with spin–orbit coupling rest on a further run, with no atom moved. All the others leave it out. In our tests on six compounds, our DFT code and VASP differed by 0.01 eV per atom on average in the coupling's effect on the formation energy.", "The hull is built from a list of measured and predicted phases of these elements, in the same method. Most of those were relaxed by a learned potential and then loosely by DFT, which in a few left the potential's cell as it was.", "Without spin–orbit coupling, which lowers free atoms of Tl, Pb, Bi and Po, the cohesive energy is too high.", "The states at the Fermi level are averaged over about 0.1 eV.", "The formation energy is relative to fcc Yb and fcc Pb.", "r²SCAN binds trivalent Yb too weakly, by about 0.6 eV for each Yb atom beyond its usual error, and divalent YbCl₂ by 0.4, in our tests against measurement. It also puts Yb's filled 4f levels too high, which narrows the gap of a compound of divalent Yb or closes it."], "caution": "Some of these results are doubtful; see the notes after them.", "values": {"formation_energy_eV_per_atom": -0.642, "energy_above_hull_meV_per_atom": 0, "cohesive_energy_eV_per_atom": 3.06, "band_gap_eV": 0.0, "states_at_fermi_level_per_eV_per_atom": 0.65, "unenhanced_sommerfeld_coefficient_mJ_per_K2_per_mol_of_atoms": 1.53, "density_g_per_cm3": 11.15, "volume_Å3_per_atom": 28.31, "magnetic_order": "none", "formation_energy_with_spin_orbit_eV_per_atom": -0.658, "band_gap_with_spin_orbit_eV": 0.0, "states_at_fermi_level_with_spin_orbit_per_eV_per_atom": 1.15, "dimensions_of_bonding": 3, "is_polar": false, "nearest_neighbours_Å": {"Yb–Pb": 3.36}, "neighbours": {"Yb": "8 Pb at 3.36 Å and 4 Yb at 3.57 Å", "Pb": "8 Yb at 3.36 Å and 4 Pb at 3.57 Å [cuboctahedron]"}, "lowest_mixture_of_other_formulas": [{"formula": "Yb5Pb4", "space_group": "Pnma", "share_of_atoms": 0.818, "formation_energy_eV_per_atom": -0.671, "structure_is_by_analogy": true}, {"formula": "YbPb3", "space_group": "Pm-3m", "share_of_atoms": 0.182, "formation_energy_eV_per_atom": -0.412, "structure_is_from": "the Materials Project"}], "energy_above_that_mixture_meV_per_atom": -18}, "measured": ["Measured at an unlisted temperature: a = 3.596 Å and c = 4.443 Å (Bruzzone and Merlo, Journal of the Less-Common Metals 48, 103, 1976; COD 1537924). The relaxed volume is 1.4% smaller.", "Measured: formation enthalpy -116.9 kJ/mol (298 K, Knudsen effusion mass spectrometry).", "Measured: volume 28.72 Å³/atom (diffraction)."], "structure": {"cell": {"a": 3.571, "c": 4.44}, "sites": [["Yb", "1a", 0, 0, 0], ["Pb", "1d", 0.5, 0.5, 0.5]], "relaxed_in": "r²SCAN", "before_relaxation": {"source": "a measured one from the Crystallography Open Database", "space_group": "P4/mmm", "cell": {"a": 3.596, "c": 4.443}, "sites": [["Yb", "1a", 0, 0, 0], ["Pb", "1d", 0.5, 0.5, 0.5]]}}, "notes_on_the_results": {"notes": ["Learned potentials relaxed some other structures of this formula and put them higher, and DFT didn't calculate them, so one may still be lower. The nearest is in space group Cmcm, and is estimated to lie about 40 meV per atom higher.", "The relaxed crystal is itself among the listed phases, one from the Materials Project, and the Materials Project or the COD lists a sample in its space group.", "No lower state came from starting with parallel or opposed spins.", "Spin–orbit coupling's change in the states at the Fermi level is so large that it may come from a sharp peak in the density of states, and is then unreliable."]}, "run_times": {"relaxation_and_ground_state": ["Our DFT code, r²SCAN single point, 12 runs: from 3 s (2 atoms, 1,152 k-points, light settings) to 35 s (4 atoms, 500 k-points, spin-polarised, light settings) on 4 vCPUs (AMD EPYC), summing to 2.9 min.", "Our DFT code, r²SCAN relaxation, 2 runs (2 atoms, 5 steps): 25 s (1,372 k-points) and 45 s (3,718 k-points) on 4 vCPUs (AMD EPYC).", "Our DFT code, r²SCAN single point with band energies (2 atoms, 768 k-points, bands at 326 k-points): 10 s on 4 vCPUs (AMD EPYC).", "Our DFT code, r²SCAN single point with density of states (2 atoms, 2,744 k-points): 15 s on 4 vCPUs (AMD EPYC).", "Our DFT code, r²SCAN+SOC single point with density of states (2 atoms, 2,744 k-points): 23 s on 16 vCPUs (AMD EPYC).", "Together these used 24 vCPU-minutes."]}}